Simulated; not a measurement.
{"formula": "RbMn4(PO4)3", "space_group": "Pnnm", "property": "altermagnetism and spin splitting", "method": {"name": "r²SCAN+U (U = 1.7 eV on Mn)", "program": "dft", "known_error": "Its classing of a given order agreed with a second analysis for all 137 antiferromagnets in our tests, and r²SCAN overstated the largest splitting by 40% in the one metal that we set against photoemission (Yang et al., arXiv:2405.12575)."}, "notes": ["These values belong to the calculated collinear order, which may well not be the real one, and another order would have others.", "The remaining notes are on the crystal's structure and ground state.", "In our tests on oxides of divalent Mn or Ni, the gap in r²SCAN with a U was mostly too narrow, by up to 1.8 eV.", "r²SCAN+U can choose the wrong magnetic order, or give one to a crystal that really has none."], "caution": "Some of these results are doubtful; see the notes after them.", "structure": {"cell": {"a": 9.894, "b": 16.809, "c": 6.453}, "sites": [["Rb", "4g", 0.2036, 0.0329, 0], ["Mn", "4g", 0.0436, 0.5952, 0], ["Mn", "4g", 0.4774, 0.6405, 0], ["Mn", "8h", 0.2512, 0.2965, 0.2524], ["P", "4g", 0.0423, 0.2184, 0], ["P", "4g", 0.2869, 0.4624, 0], ["P", "4g", 0.4576, 0.1684, 0], ["O", "4g", 0.1134, 0.7737, 0], ["O", "4g", 0.1048, 0.3045, 0], ["O", "4g", 0.1328, 0.4768, 0], ["O", "4g", 0.3542, 0.5437, 0], ["O", "4g", 0.3869, 0.2532, 0], ["O", "4g", 0.387, 0.8163, 0], ["O", "8h", 0.0853, 0.6244, 0.3053], ["O", "8h", 0.0945, 0.1788, 0.1977], ["O", "8h", 0.1684, 0.912, 0.3103]], "relaxed_in": "r²SCAN+U (U = 1.7 eV on Mn)", "starting_structure": "a measured one from the Crystallography Open Database"}, "values": {"is_altermagnet": true, "largest_spin_moment_within_a_sphere_μB": 4.23, "wave_type": "d", "mean_splitting_in_the_top_1_eV_of_filled_states_eV": 0.002, "mean_splitting_in_the_bottom_1_eV_of_empty_states_eV": 0.008, "largest_splitting_in_those_filled_states_eV": 0.018, "is_clearly_below_other_sorts_of_order": false, "best_other_order_less_best_altermagnet_meV_per_magnetic_atom": 0.0}, "ground_state": {"method": "r²SCAN+U", "program": "dft", "energy_above_hull_meV_per_atom": 0, "magnetic_order": "antiferromagnetic"}, "notes_on_the_results": {"notes": ["In the calculated order, spins are parallel out to 3.26 Å, and opposed in all of the Mn2–Mn3 pairs at 3.31 Å and in all of the Mn1–Mn3 pairs at 3.81 Å. An element's sites are numbered as they come in the structure. The real crystal's pattern can be another.", "It is an altermagnet, of d-wave type. No translation or inversion takes one spin's atoms to the other's, but a twofold screw rotation does. So the two spins' bands are split, with a sign that changes across two surfaces through Γ. Of the orders that were searched, the best that isn't an altermagnet lies within 0.5 meV per Mn of it, which is too close to rank. That compares the best order of each sort on the structure and k-points of the search's rougher runs, and so leaves out what each gains by relaxing. An order that alternates from cell to cell is no altermagnet. For each of the 7 distinct ways to double the cell, the one that is most like this order was also run, with no atom moved from this order's own relaxed structure. The lowest of those, which alternates across the (010) planes, lies within 0.5 meV per Mn of it, which is too close to rank. The energy that is given for the best other order counts the lowest of the doubled cells too.", "The splittings leave out spin–orbit coupling, and are between each band and the same band of the other spin at its k-point. A mean splitting is over a mesh of 251 k-points that is skewed to keep off the planes where symmetry allows no splitting. The largest splitting found in the top 1 eV of the filled states is 0.018 eV, between −0.85 and −0.83 eV from the valence top, at a point near k = (0.22, 0.24, 0.27). Bands are paired in order of energy, which understates a splitting where they cross. Here k is in the reciprocal axes of the conventional cell."]}, "run_times": {"this_property": ["r²SCAN+U single point with band energies, 2 runs (80 atoms, 40 k-points, spin-polarised): 2.0 min (bands at 62 k-points) and 2.5 min (bands at 63 k-points) on 16 vCPUs (AMD EPYC).", "r²SCAN+U single point, 8 runs (spin-polarised): from 2.5 min (80 atoms, 32 k-points) to 9.2 min (160 atoms, 16 k-points) on 16 vCPUs, summing to 43 min.", "Together these used 13 vCPU-hours."]}}